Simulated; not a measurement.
{"formula": "MgAg5Ga6", "space_group": "C2/m", "property": "orbital make-up of the electronic states", "method": {"name": "r²SCAN, with Löwdin's projections of the states", "program": "our DFT code", "known_error": "In our tests on 61 crystals, our DFT code and VASP agreed within 0.05 eV on a centre and 1 point on a share nine times in ten, but another choice of orbitals often changes a share by 10 to 60% of itself, and typically moves a centre by 0.1 eV, or by 0.3 for an early metal's d and 0.7 for a metal's p."}, "notes": ["Our DFT code projects the states on free atoms' orbitals, made orthogonal by Löwdin's method, and our own script averages over energy, so counts and shares are approximate.", "A shell's centre is the mean energy of the middle 80% of its filled states, over all its element's atoms, and its marks are the means around their 10% and 90% points. Its count includes its share of the bonds, so a formally empty shell has one too.", "Energies are from the Fermi level, and states are counted down to −12 eV, or −17 for Ga 4s and Ga 4p. A shell may have gaps between its marks, so its centre is a mean and needn't be a level. Weight in a distant band can pull a mark far out, and the centre too.", "Densities of states are of both spins, and are converged to about 5%, except beside narrow peaks and in dips. Those at the Fermi level are averaged over about 0.1 eV, so beside a steep edge they take in its tail.", "The rest of the states lies in shells that aren't named, such as most elements' outer s, or in no orbital, as between the atoms. Most metals' empty p shells aren't projected on, so their neighbours' counts and shares take in part of that weight."], "structure": {"cell": {"a": 9.124, "b": 8.916, "c": 5.184, "beta": 101.23}, "sites": [["Mg", "2a", 0, 0, 0], ["Ag", "2d", 0, 0.5, 0.5], ["Ag", "4g", 0, 0.3313, 0], ["Ag", "4h", 0, 0.1667, 0.5], ["Ga", "4i", 0.2528, 0, 0.738], ["Ga", "8j", 0.2457, 0.3323, 0.7512]], "relaxed_in": "r²SCAN", "starting_structure": "a calculated one from the Alexandria database"}, "values": {"filled_shells": {"Ag 4d": {"electrons_per_atom": 9.8, "centre_eV": -5.36, "lower_mark_eV": -6.5, "upper_mark_eV": -4.1}, "Ga 4s": {"electrons_per_atom": 1.3, "centre_eV": -5.94, "lower_mark_eV": -9.7, "upper_mark_eV": -1.2}, "Ga 4p": {"electrons_per_atom": 2.3, "centre_eV": -3.79, "lower_mark_eV": -8.2, "upper_mark_eV": -0.6}}, "states_at_the_fermi_level_per_eV_per_atom": 0.3, "mean_states_per_eV_per_atom_in_ranges_from_the_fermi_level": {"−1.5 to 0 eV": 0.33, "−0.3 to 0 eV": 0.33, "0 to 0.3 eV": 0.3, "0 to 1.5 eV": 0.3}, "shares_at_the_fermi_level_percent": {"Ga 4p": 58, "Ga 4s": 17, "Ag 4d": 8, "the rest": 17}, "states_at_the_fermi_level_per_eV_per_atom_of_its_element": {"Ag 4d": 0.06, "Ga 4s": 0.1, "Ga 4p": 0.35}}, "ground_state": {"method": "r²SCAN", "program": "our DFT code", "energy_above_hull_meV_per_atom": 60, "magnetic_order": "none"}, "notes_on_the_results": {"notes": ["Within 1.5 eV of the Fermi level the density of states, per eV and atom and averaged over about 0.1 eV, is highest (0.36) at −0.45 eV. Within 1.5 eV of the Fermi level it is lowest (0.29) at +0.95 eV."]}, "run_times": {"this_property": ["Our DFT code, r²SCAN single point with density of states (12 atoms, 252 k-points, 1,573-point k-mesh for the density of states): 46 s on 16 vCPUs (AMD EPYC)."]}}